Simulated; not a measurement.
{"formula": "Hf4NbRu5", "space_group": "P4/mmm", "property": "optical response and colour of a metal", "method": {"name": "r²SCAN", "program": "dft", "known_error": "In our tests on 21 metals, its reflectance near 633 nm missed the measured one by 4 percentage points in the median, but by 19 to 28 in copper, TiN and AuAl₂, and in an earlier test by 38 in VN."}, "notes": ["The spectrum is that of independent particles, without local fields or spin–orbit coupling. The free electrons' damping isn't calculated, but taken as 0.1 eV. The transitions between bands are smeared by 0.1 eV, and their lifetimes, which would smooth peaks and dips, are left out.", "A reflectance is a flat surface's at normal incidence, and the colour is that of its mirror reflection in daylight. They and ε are means over polarisations. The film is free-standing and has that mean ε, and the sunlight is AM1.5G. The sphere is far smaller than the wavelength, and a value for a range is a mean over photon energy. The dip is the lowest clear local minimum from 390 to 750 nm, and its place is only rough.", "The lowest plasmon is taken as the first energy at which ε₁ rises through zero with an ε₂ under 2, or under 5 if that zero is sharp. The strongest peak of energy loss can lie far higher. Over 8 eV ε₁ often grazes zero, so the plasmon can be many eV wide, and another zero could have counted. Its energy hasn't been tested against measurement."], "values": {"unscreened_plasma_energy_of_free_electrons_eV": 3.72, "least_unscreened_plasma_energy_over_polarisations_eV": 2.91, "polarisation_of_plasmon_and_onset": "across c", "lowest_plasmon_eV": 15.49, "interband_onset_eV": null, "reflectance_percent": {"450 nm": 50, "550 nm": 52, "633 nm": 53, "650 nm": 53}, "permittivity_at_633_nm": {"ε1": 9.7, "ε2": 25}, "dip_in_reflectance": {"wavelength_nm": 400, "reflectance_percent": 50}, "interband_ε2": {"0.5 eV": 44, "0.75 eV": 49, "1 eV": 32, "1.25 eV": 24, "1.5 eV": 21, "2 eV": 24, "3 eV": 20, "5 eV": 15}, "colour_CIELAB": {"L*": 77, "a*": 0, "b*": 2, "C*": 2}, "sunlight_absorbed_by_an_opaque_piece_percent": 45, "daylight_through_a_10_nm_film_percent": 19, "width_of_hyperbolic_range_eV": 0.0, "absorption_of_a_small_sphere_in_water_um2_per_um3": {"400 to 700 nm": 9.7, "700 to 1350 nm": 4.9}, "mean_interband_ε2_from_800_to_2500_nm": 33}, "structure": {"cell": {"a": 3.215, "c": 16.065}, "sites": [["Hf", "2g", 0, 0, 0.1981], ["Hf", "2g", 0, 0, 0.3993], ["Nb", "1a", 0, 0, 0], ["Ru", "1d", 0.5, 0.5, 0.5], ["Ru", "2h", 0.5, 0.5, 0.0973], ["Ru", "2h", 0.5, 0.5, 0.2983]], "relaxed_in": "r²SCAN", "starting_structure": "a calculated one from the Alexandria database"}, "ground_state": {"method": "r²SCAN", "program": "dft", "energy_above_hull_meV_per_atom": 21, "magnetic_order": "none"}, "notes_on_the_results": {"notes": ["The free electrons' plasma energy is 3.72 eV (4.1 across c and 2.9 along c). The plasmon is given for light polarised across c, where the crystal conducts best. That polarisation's ε₁ first rises through zero at 1.06 eV, but with an ε₂ of 30 that is too damped to count as a plasmon. The lowest zero that is sharp, or has little loss, is the plasmon at 15.49 eV.", "For light polarised across c, the ε₂ of the transitions between bands is already over 1 at 0.3 eV, the lowest energy that is looked at, so no onset is given. A clear window, in which it stays under 1 just above the plasmon, is looked for only where the plasmon lies under 5 eV.", "The absorption of a small sphere of it in water has no strong, clear peak between 0.5 and 5 eV, but rises to 35 μm² per μm³ by 5 eV. The sphere's plasmon needs ε₁ near −3.5 and a small ε₂.", "From 0.50 eV to 0.79 eV, ε₁ is negative for one polarisation and positive for another, and that is the widest of several such stretches. But to count as hyperbolic it has to be larger in size than ε₂ in both, and no such range is 0.05 eV wide. Within that stretch it comes nearest at 0.60 eV, where ε is −17 + 45i across c and 19 + 56i along c."]}, "run_times": {"this_property": ["r²SCAN single point with independent-particle optics (10 atoms, 392 k-points, 200 bands, k·p interpolation between the k-points): 5.5 min on 4 vCPUs (Intel Xeon)."]}}